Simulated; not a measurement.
{"formula": "TiCu2P", "space_group": "I4_1/amd", "property": "vacancy", "of": {"defect": "Ti vacancy", "charge": 0}, "method": {"name": "r²SCAN supercell, relaxed in a fixed cell", "program": "dft", "known_error": "In 25 pure metals the vacancy's energy was 0.3 eV from the measured one on average and up to 1.1 eV off; no alloy or metallic compound was checked, and of magnetic compounds only two oxides, whose O vacancies were 0.3 and 0.9 eV too high."}, "notes": ["It is in a supercell of 144 atoms that repeats every 10.5 Å.", "In the compound the chemical potential of Ti is at most its element's, and wherever it is lower, the vacancy costs less by as much."], "values": {"formation_energy_with_its_atom_put_in_its_element_eV": 2.38, "the_same_with_no_atom_moved_eV": 2.47, "element_as": "ω-Ti (space group P6/mmm, lower in r²SCAN than its usual form)", "change_of_net_moment_muB": 0.0}, "structure": {"origin_choice": 2, "cell": {"a": 3.499, "c": 33.213}, "sites": [["Ti", "8e", 0, 0.25, 0.097], ["Cu", "8e", 0, 0.25, 0.2797], ["Cu", "8e", 0, 0.25, 0.7773], ["P", "8e", 0, 0.25, 0.172]], "relaxed_in": "r²SCAN", "starting_structure": "a calculated one from the Materials Project"}, "ground_state": {"method": "r²SCAN", "program": "dft", "energy_above_hull_meV_per_atom": 27, "magnetic_order": "none"}, "notes_on_the_results": {"notes": ["Relaxing moves the nearest atoms: 5 P by 0.02 Å inwards on average; 4 Cu by 0.04 Å inwards on average.", "A learned potential (PET-OMat) gave DFT its first guess, and found no other low minimum by pushing the atoms around this vacancy."]}, "run_times": {"this_property": ["Choice of a supercell: 2 s on 16 vCPUs (AMD EPYC).", "The learned potential PET-OMat, relaxations of a supercell with a vacancy (143 atoms, 1 defect position): 31 s on 16 vCPUs (Intel Xeon).", "r²SCAN relaxation in a fixed cell, 2 runs (9 k-points, 4 steps): 95 s (144 atoms) and 2.2 min (143 atoms) on 16 vCPUs (AMD EPYC).", "r²SCAN single point, 5 runs: from 14 s (16 atoms, 900 k-points) to 8.8 min (143 atoms, 100 k-points) on 16 vCPUs (AMD EPYC), summing to 17 min.", "r²SCAN single point (16 atoms, 81 k-points): 9 s on 4 vCPUs (Intel Xeon).", "Together these used 5.6 vCPU-hours.", "Its runs, timed or not, include those on the perfect crystal, but not any shared ones behind its element's energy."]}}